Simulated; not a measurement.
{"formula": "Li4FeH6", "space_group": "R-3c", "property": "Mössbauer parameters", "of": {"nucleus": "57Fe"}, "method": {"name": "r²SCAN", "program": "dft", "known_error": "In our tests its isomer shifts missed 37 measured ones by 0.07 mm/s on average, and its splittings were typically a quarter off, but far more in FeSi, FeP and FeSe and where d orbitals are nearly degenerate."}, "notes": ["The parameters are for atoms at rest. Velocities are for the γ ray of 14.41 keV. The splitting has the sign of eQVzz, for the excited level's tabulated quadrupole moment Q of +160 mb (Stone, IAEA, INDC(NDS)-0833, 2021).", "The isomer shift is against α-iron, at room temperature, from the density at the nucleus by a straight line that is fitted to the measured shifts of 37 sites.", "The remaining notes are on the crystal's structure and ground state.", "The gap in r²SCAN is typically 20 to 30% too narrow, by our tests."], "values": {"sites": {"Fe": {"isomer_shift_mm_per_s": 0.07, "quadrupole_splitting_mm_per_s": 0.2, "Vzz_1e21_V_per_m2": 1.19, "asymmetry": 0, "Vzz_axis": "along c"}}}, "structure": {"cell": {"a": 7.836, "c": 9.512}, "sites": [["Li", "6a", 0, 0, 0.25], ["Li", "18e", 0.3857, 0, 0.25], ["Fe", "6b", 0, 0, 0], ["H", "36f", 0.0371, 0.1822, 0.4027]], "relaxed_in": "r²SCAN", "starting_structure": "a guess, made by putting other elements into another crystal's structure, and relaxing or resizing it with learned potentials"}, "ground_state": {"method": "r²SCAN", "program": "dft", "energy_above_hull_meV_per_atom": 0, "magnetic_order": "none"}, "notes_on_the_results": {"notes": ["By Löwdin's projections, Fe's d orbitals hold 7.27 electrons, and dxy + dx²−y² − (dxz + dyz)/2 − dz² is +0.04, with z along the axis of Vzz. These counts move charge from anions to cations, so they compare only between sites with like neighbours, and to about 0.03 electron. A positive imbalance makes Vzz more positive, but uneven p orbitals, which aren't counted, often outweigh it."]}, "run_times": {"this_property": ["r²SCAN single point with electric field gradients (22 atoms, 256 k-points): 17 s on 4 vCPUs (Intel Xeon).", "r²SCAN single point (22 atoms, 256 k-points): 16 s on 4 vCPUs (Intel Xeon).", "Together these used 2.2 vCPU-minutes."]}}